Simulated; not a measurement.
{"formula": "TiTe2", "space_group": "P-3m1", "property": "an insulator's band gap by Slater's half-occupation idea, a semilocal stand-in for GW", "method": {"name": "the DFT-1/2 method, starting from the crystal as relaxed in r²SCAN+rVV10", "program": "VASP 6.6.1; Quantum ESPRESSO 7.5 for the free atoms' tabulated potentials", "run_in": "PBEsol-1/2", "in_general": "Ferreira, Marques and Teles's method (2008) adds to PBEsol the change in an atom's potential on losing half an electron, cut off to give the widest gap. It is self-consistent, without spin–orbit coupling. Against Tran and Blaha's measured gaps (2017), ours average 0.3 eV too wide for 32 semiconductors (at worst 1.0), and too narrow for five wide-gap oxides (0.5), seven wide-gap halides (1.0), and copper(I) oxide and halides (0.9). Quantum ESPRESSO's atomic code gives that change in the potential, and VASP the levels. Our own scripts trim the change, add it to the PAW data, choose the shells and radii, and find the band edges.", "caveats": ["Its base functional and its rule for d shells were kept here partly because the alternatives overshot measured gaps further, and this crystal may have been among those compared."]}, "caution": "Some of these results are doubtful; see the notes after them.", "values": {"band_gap_in_PBEsol-1/2_in_eV": 0, "excess_of_the_least_direct_gap_over_the_band_gap_in_PBEsol-1/2_in_eV": null}, "structure": {"cell": {"a": 3.78, "c": 6.622}, "sites": [["Ti", "1a", 0, 0, 0], ["Te", "2d", "1/3", "2/3", 0.2565]], "relaxed_in": "r²SCAN+rVV10", "starting_structure": "a measured one from the Crystallography Open Database"}, "notes_on_the_results": {"notes": ["Band gap in PBEsol-1/2, by VASP, on the structure that r²SCAN+rVV10 gave: none, as the valence and conduction bands overlap, by at least 0.37 eV.", "In plain PBEsol, the valence top's projection on the atoms' orbitals is 80% Ti d and 18% Te p. Several sets of shells were tried. Of those that ended with their shells at the top, this one gave the widest gap. Half an electron was taken from each of Te 5p and Ti 3d.", "The radii were scanned on a coarser k-mesh, where plain PBEsol gives no gap, and its bands overlap by at least 0.66 eV. Each shell was scanned with the other kept shells corrected. With Te 5p's potential cut off at any of 8 radii from 0.47 to 3.10 Å, there is no gap. With Ti 3d's potential cut off at any of 8 radii from 0.48 to 2.30 Å, there is no gap.", "With the correction, the projection is 70% Ti d and 28% Te p at the valence top, and 93% Ti d at the conduction bottom. Both edges have much Ti d in them. The correction lowers all of a shell's orbitals alike, so the method is unreliable for such a gap.", "Band gap in r²SCAN+rVV10 itself, by our DFT code in the ground state: none, as the valence and conduction bands overlap, by at least 0.59 eV."], "on_the_method": {"caveats": ["With the correction, the projection is 70% Ti d and 28% Te p at the valence top, and 93% Ti d at the conduction bottom. Both edges have much Ti d in them. The correction lowers all of a shell's orbitals alike, so the method is unreliable for such a gap."]}}, "run_times": {"this_calculation": ["VASP, PBEsol-1/2 ground state and band-edge search, with the coarser runs that choose the correction (3 atoms, 320 k-points): 6.6 min on 16 vCPUs (Intel Xeon)."]}}